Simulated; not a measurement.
{"formula": "Mg2ScNbO6", "space_group": "R3", "property": "Seebeck coefficient against doping and temperature", "of": {"carriers": "holes"}, "method": {"name": "Boltzmann equation at a constant relaxation time, on r²SCAN's bands with spin–orbit coupling", "program": "The DFT code and BoltzTraP2 26.3.1", "known_error": "In our only tests with gaps over 1 eV in r²SCAN, on three oxides and TiCoSb, whose gaps reach 2.2 eV, it fell short of all 14 measured coefficients, typically by a third."}, "notes": ["BoltzTraP2 interpolated the bands from 274 k-points that symmetry leaves distinct, and misses further points near the edges by about 1 meV.", "Each mass is that of one parabolic band with as many holes and the same conductivity or Seebeck coefficient.", "The values without an axis are for grains of all orientations side by side.", "While one sign of carrier conducts, the coefficient depends on how the relaxation time changes with energy, and not on its length. The second set of values has scattering in proportion to the density of states, which in doped crystals missed measurements by more, nearly always falling short, and sometimes had the wrong sign.", "Doping only moves the Fermi level in the static crystal's bands, which is crude at 10²¹ per cm³. Phonon drag and polarons are left out, and whether the crystal can be so doped or so heated isn't calculated.", "The remaining notes are on the crystal's structure and ground state.", "In a wide-gap oxide of Ti, V, Nb, Ta, Mo or W, the gap in r²SCAN is typically 0 to 15% below the measured edge of absorption, by our tests."], "caution": "Some of these results are doubtful; see the notes after them.", "values": {"net_doping_per_cm3": [1e+18, 1e+19, 1e+20, 1e+21], "seebeck_coefficient_microvolt_per_K": {"300 K": [685, 488, 299, 153], "600 K": [813, 615, 418, 229], "900 K": [865, 667, 468, 273]}, "seebeck_coefficient_with_scattering_by_density_of_states_microvolt_per_K": {"300 K": [565, 368, 181, 33], "600 K": [703, 505, 308, 124], "900 K": [777, 579, 381, 189]}, "seebeck_coefficient_by_axis_microvolt_per_K": {"a": {"300 K": [682, 485, 296, 150], "600 K": [809, 610, 413, 224], "900 K": [860, 661, 463, 268]}, "c": {"300 K": [692, 495, 306, 160], "600 K": [823, 625, 427, 238], "900 K": [874, 676, 478, 282]}}, "conductivity_over_relaxation_time_1e18_per_ohm_m_s": {"300 K": [0.011, 0.11, 1.0, 8.3], "600 K": [0.0058, 0.058, 0.57, 5.2], "900 K": [0.0038, 0.038, 0.38, 3.6]}, "conductivity_over_relaxation_time_by_axis_1e18_per_ohm_m_s": {"a": {"300 K": [0.011, 0.11, 1.1, 8.4], "600 K": [0.0058, 0.058, 0.58, 5.2], "900 K": [0.0038, 0.038, 0.37, 3.5]}, "c": {"300 K": [0.0099, 0.098, 0.96, 8.0], "600 K": [0.0058, 0.058, 0.57, 5.2], "900 K": [0.004, 0.04, 0.4, 3.8]}}, "fermi_level_below_the_valence_band_top_eV": {"300 K": [-0.13, -0.07, -0.01, 0.07], "600 K": [-0.35, -0.24, -0.12, 0.01], "900 K": [-0.61, -0.43, -0.25, -0.07]}, "conductivity_mass_in_electron_masses": {"300 K": [2.7, 2.7, 2.8, 3.4], "600 K": [4.8, 4.8, 4.9, 5.4], "900 K": [7.3, 7.3, 7.4, 7.8]}, "seebeck_mass_in_electron_masses": {"300 K": [4.4, 4.4, 4.7, 6.3], "600 K": [6.0, 6.0, 6.0, 6.1], "900 K": [5.9, 5.9, 5.9, 5.9]}, "highest_power_factor_over_relaxation_time_1e10_W_per_m_K2_s": {"300 K": 20, "600 K": 27, "900 K": 27}, "doping_at_that_power_factor_per_cm3": {"300 K": 1e+21, "600 K": 1e+21, "900 K": 1e+21}, "seebeck_coefficient_at_that_power_factor_microvolt_per_K": {"300 K": 153, "600 K": 229, "900 K": 273}, "gap_of_these_bands_eV": 4.23}, "structure": {"cell": {"a": 5.201, "c": 14.048}, "sites": [["Mg", "3a", 0, 0, 0], ["Mg", "3a", 0, 0, 0.4969], ["Sc", "3a", 0, 0, 0.7118], ["Nb", "3a", 0, 0, 0.2074], ["O", "9b", 0.0324, 0.3447, 0.2696], ["O", "9b", 0.0401, 0.6702, 0.7735]], "relaxed_in": "r²SCAN", "starting_structure": "a calculated one from the Alexandria database"}, "ground_state": {"method": "r²SCAN", "program": "dft", "energy_above_hull_meV_per_atom": 21, "magnetic_order": "none"}, "notes_on_the_results": {"notes": ["The bands have a gap of 4.23 eV, against a gap of 4.28 eV without spin–orbit coupling.", "Within 0.3 eV of their top, the valence bands have maxima at a point near k = (0, 0, 0.61) (2 valleys, in one spin–orbit branch), at a point near k = (0, 0, 0.61) (2 valleys, in one spin–orbit branch, 0.03 eV lower), at a point near k = (0.36, 0.19, 0.38) (6 valleys, 0.09 eV lower), at Γ (one valley, 0.12 eV lower) and further off at other points. Here k is in the reciprocal axes of the conventional cell. Valleys with a barrier of under 15 meV between them count as one. Where the coupling parts the spins, a valley that is named for a point may lie beside it.", "The highest power factor is sought among the dopings of 10¹⁷ to 10²¹ per cm³ that give the coefficient the carriers' own sign, and leave the Fermi level within 0.5 eV of the gap. At 300, 600 and 900 K it is still rising at one of those limits."]}, "run_times": {"this_property": ["r²SCAN+SOC single point with band energies, 2 runs (10 atoms, 98 k-points): 12 s (bands at 60 k-points) and 29 s (bands at 254 k-points) on 16 vCPUs (Intel Xeon).", "BoltzTraP2, band interpolation and Boltzmann transport (10 atoms, 22 bands, 274 irreducible k-points): 13 s on 4 vCPUs (Intel Xeon).", "BoltzTraP2, band interpolation and search for valleys (10 atoms, 22 bands, 274 irreducible k-points): 3 s on 4 vCPUs (Intel Xeon).", "Together these used 12 vCPU-minutes."]}}